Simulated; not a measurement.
{"formula": "Na4PuO4(OH)3·2H2O", "space_group": "P-1", "property": "magnetic ground state among collinear orders", "method": {"name": "r²SCAN", "program": "dft", "known_error": "On compounds of Ce, Yb and the actinides in our tests, it told rightly whether a magnet has a net moment or is an antiferromagnet in 29 of 41, and gave moments to 30 of 43 that have no magnetic order."}, "notes": ["The moments are spins alone, and a site's is that within a sphere whose radius is about 0.4 of its atom's shortest bond.", "A label such as O2 counts that element's sites, in the structure's order.", "The values with spin–orbit coupling rest on a further run, with no atom moved and the spins started along c. All the others leave it out.", "A partly filled 5f shell has several states in r²SCAN, and a calculation can end in one that is up to 0.1 eV per atom above the lowest, with another gap and another ranking of the magnetic orders.", "The moments on plutonium are the spins alone, without the orbital moment, which opposes the spin and is usually as large or larger. The real moments on plutonium, and their order, may be quite different, or they may vanish.", "This is the lowest state found from 17 collinear starts.", "r²SCAN puts the filled 5f levels of plutonium too high and the empty ones too low, so the real gap may be much wider than r²SCAN's, as it was by 1.5 to 2 eV in our tests of three dioxides.", "With spin–orbit coupling a gap in r²SCAN is usually too narrow, so it needn't be nearer the real one than the gap without."], "caution": "Some of these results are doubtful; see the notes after them.", "values": {"magnetic_order": "ferromagnetic", "kind_of_order_is_decided_in_this_method": false, "net_moment_μB_per_formula_unit": 1.0, "magnetisation_T": 0.051, "site_moments_μB": {"Pu": 0.98, "O2": -0.05, "O3": -0.04, "O8": -0.05, "O9": -0.04}, "with_spin_orbit": {"sizes_of_spin_moments_μB": {"Pu": 0.9}, "net_spin_moment_μB_per_formula_unit": 0.94}, "without_it_on_the_same_k_points": {"sizes_of_spin_moments_μB": {"Pu": 0.98}, "net_spin_moment_μB_per_formula_unit": 1.0}}, "structure": {"cell": {"a": 5.902, "b": 8.029, "c": 10.823, "alpha": 104.33, "beta": 101.17, "gamma": 106.42}, "sites": [["Na", "2i", 0.0241, 0.2193, 0.0931], ["Na", "2i", 0.1146, 0.3518, 0.4249], ["Na", "2i", 0.2895, 0.0329, 0.584], ["Na", "2i", 0.4465, 0.1591, 0.9243], ["Pu", "2i", 0.1351, 0.9144, 0.2485], ["O", "2i", 0.017, 0.1979, 0.5964], ["O", "2i", 0.0788, 0.9477, 0.7471], ["O", "2i", 0.1081, 0.2722, 0.8958], ["O", "2i", 0.2504, 0.5801, 0.637], ["O", "2i", 0.2566, 0.6327, 0.8836], ["O", "2i", 0.2912, 0.0362, 0.0932], ["O", "2i", 0.3161, 0.4506, 0.2789], ["O", "2i", 0.3515, 0.7812, 0.2411], ["O", "2i", 0.3771, 0.1038, 0.3916], ["H", "2i", 0.0873, 0.3304, 0.6312], ["H", "2i", 0.206, 0.5101, 0.8914], ["H", "2i", 0.2534, 0.6135, 0.7864], ["H", "2i", 0.3511, 0.687, 0.6217], ["H", "2i", 0.327, 0.5688, 0.2665], ["H", "2i", 0.4272, 0.147, 0.1471], ["H", "2i", 0.4895, 0.4545, 0.3096]], "relaxed_in": "r²SCAN", "starting_structure": "a measured one from the Crystallography Open Database"}, "ground_state": {"method": "r²SCAN", "program": "dft", "energy_above_hull_meV_per_atom": 0}, "notes_on_the_results": {"notes": ["The lowest orders that were compared lie within 1 meV per magnetic atom of each other, so in this method the crystal would order only below about 10 K, if at all, unless other pairs of spins couple more strongly.", "The magnetic order is undecided, since the lowest states are too close to rank with confidence. One of them has opposed spins and no net moment, and the values are for another."]}}